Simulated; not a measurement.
{"material": "amorphous In₀.₇Lu₀.₃O₀.₉₁N₀.₃₉ on GaN", "family": "amorphous insulators on GaN and silicon carbide", "design": {"channel": "GaN", "host": "In", "guest": "Lu", "share": 0.3, "nitrogen": 0.3}, "what": "one periodic stack of amorphous In₀.₇Lu₀.₃O₀.₉₁N₀.₃₉ and GaN(0001), with two interfaces", "formula": "Ga120In37Lu16H18N143O54", "method": "Quenched from the melt with the learned potential PET-MAD, and partly relaxed in r²SCAN with the channel's inner planes held. The barriers use this stack's line-up, HSE06 edges for the channel, and dielectric-dependent PBE0 edges for the vibrating glass. The channel is two mirrored halves, whose backs are capped with hydrogen and face each other across a gap.", "check_against_measurements": {"summary": "Barriers for holes were compared with 18 photoemission values from three groups, mostly of simple oxides on GaN. A change of insulator within one group's values was 0.63 eV off, against 1.03 eV for predicting no change, but among the metal oxides alone it was hardly better than predicting no change. Barriers for electrons failed the same check (1.6 eV off, no better than no change), and oxynitrides, the interface's own dipole and the other properties are unchecked.", "properties": {"barrier for holes": {"bar": "missed, with an error in a change of 0.63 eV, where 0.5 was allowed and predicting no change gives 1.03", "least_change_taken_as_resolved": "0.65 eV"}}, "failed": {"barrier for electrons": "an error in a change of 1.63 eV, against a bar of 0.50 and 1.60 for predicting no change"}}, "known_limit": "Against 12 measured cases on GaN and SiC, ten of this method's conduction edges were within about 0.8 eV, as often high as low. MgO's was about 3 eV too low, and that of an oxide of Al and Ti 1.5 eV too high. So a change in the barrier for electrons between insulators was no better than predicting none.", "caveats": ["By our own rule, a cell is partly crystallised if its cations' strongest Bragg peak is over half a perfect crystal's. Glassy ones have 0.15 to 0.4 of it, and some lie between.", "The hybrid's gaps of these glasses can miss those of real films by about 2 eV either way. Silica's is 9.9 eV against a measured 8.9 (Afanas'ev and Stesmans, 2000), and MgO's barriers on GaN are 2.3 eV for holes and 0.1 for electrons, against a measured 1.2 and 2.8 (Supardan and colleagues, 2019)."], "quench_ps": 13.8, "partly_crystallised": false, "strongest_bragg_peak_of_the_cations": 0.294, "barriers_ev": {"electrons": -1.672, "holes": 0.52}, "r2scan_gap_at_one_k_point_ev": 0.131, "largest_force_left_ev_angstrom": 0.514, "structure_from_learned_potential": {"lattice_angstrom": [[9.567, 5.524, 0.0], [-9.567, 5.524, 0.0], [0.0, 0.0, 48.293]], "sites_fractional": [["Ga", 0.9947, 0.4932, 0.5804], ["Ga", 0.1657, 0.8311, 0.5806], ["Ga", 0.9962, 0.0035, 0.5827], ["Ga", 0.1569, 0.3237, 0.5826], ["Ga", 0.3212, 0.6594, 0.5816], ["Ga", 0.3302, 0.1595, 0.579], ["Ga", 0.4952, 0.4929, 0.5825], ["Ga", 0.667, 0.8352, 0.5748], ["Ga", 0.4947, 0.9964, 0.5833], ["Ga", 0.6586, 0.3265, 0.5818], ["Ga", 0.8307, 0.663, 0.5729], ["Ga", 0.8259, 0.1651, 0.5829], ["N", 0.1597, 0.6632, 0.5674], ["N", 0.331, 0.9923, 0.5672], ["N", 0.1625, 0.1599, 0.5672], ["N", 0.3288, 0.4956, 0.5691], ["N", 0.4946, 0.828, 0.5693], ["N", 0.4971, 0.3312, 0.5673], ["N", 0.6622, 0.6641, 0.5678], ["N", 0.8306, 0.0028, 0.5672], ["N", 0.6592, 0.1613, 0.5685], ["N", 0.8263, 0.4935, 0.5674], ["N", 0.9985, 0.8335, 0.5676], ["N", 0.9928, 0.327, 0.5676], ["Ga", 0.1658, 0.6662, 0.5271], ["Ga", 0.3337, 0.9993, 0.527], ["Ga", 0.1663, 0.1665, 0.5273], ["Ga", 0.332, 0.4987, 0.5282], ["Ga", 0.4972, 0.8331, 0.5272], ["Ga", 0.5, 0.3332, 0.5272], ["Ga", 0.6639, 0.665, 0.5257], ["Ga", 0.8352, 0.0029, 0.5266], ["Ga", 0.6659, 0.1656, 0.5279], ["Ga", 0.8326, 0.4966, 0.5263], ["Ga", 0.0024, 0.8361, 0.5265], ["Ga", 0.9995, 0.3318, 0.5275], ["N", 0.0, 0.5, 0.514], ["N", 0.1667, 0.8333, 0.514], ["N", 0.0, 0.0, 0.514], ["N", 0.1667, 0.3333, 0.514], ["N", 0.3333, 0.6667, 0.514], ["N", 0.3333, 0.1667, 0.514], ["N", 0.5, 0.5, 0.514], ["N", 0.6667, 0.8333, 0.514], ["N", 0.5, 0.0, 0.514], ["N", 0.6667, 0.3333, 0.514], ["N", 0.8333, 0.6667, 0.514], ["N", 0.8333, 0.1667, 0.514], ["Ga", 0.0, 0.5, 0.4734], ["Ga", 0.1667, 0.8333, 0.4734], ["Ga", 0.0, 0.0, 0.4734], ["Ga", 0.1667, 0.3333, 0.4734], ["Ga", 0.3333, 0.6667, 0.4734], ["Ga", 0.3333, 0.1667, 0.4734], ["Ga", 0.5, 0.5, 0.4734], ["Ga", 0.6667, 0.8333, 0.4734], ["Ga", 0.5, 0.0, 0.4734], ["Ga", 0.6667, 0.3333, 0.4734], ["Ga", 0.8333, 0.6667, 0.4734], ["Ga", 0.8333, 0.1667, 0.4734], ["N", 0.1667, 0.6667, 0.4602], ["N", 0.3333, 1.0, 0.4602], ["N", 0.1667, 0.1667, 0.4602], ["N", 0.3333, 0.5, 0.4602], ["N", 0.5, 0.8333, 0.4602], ["N", 0.5, 0.3333, 0.4602], ["N", 0.6667, 0.6667, 0.4602], ["N", 0.8333, 1.0, 0.4602], ["N", 0.6667, 0.1667, 0.4602], ["N", 0.8333, 0.5, 0.4602], ["N", 0.0, 0.8333, 0.4602], ["N", 1.0, 0.3333, 0.4602], ["Ga", 0.1667, 0.6667, 0.4196], ["Ga", 0.3333, 1.0, 0.4196], ["Ga", 0.1667, 0.1667, 0.4196], ["Ga", 0.3333, 0.5, 0.4196], ["Ga", 0.5, 0.8333, 0.4196], ["Ga", 0.5, 0.3333, 0.4196], ["Ga", 0.6667, 0.6667, 0.4196], ["Ga", 0.8333, 1.0, 0.4196], ["Ga", 0.6667, 0.1667, 0.4196], ["Ga", 0.8333, 0.5, 0.4196], ["Ga", 0.0, 0.8333, 0.4196], ["Ga", 1.0, 0.3333, 0.4196], ["N", 0.0, 0.5, 0.4064], ["N", 0.1667, 0.8333, 0.4064], ["N", 0.0, 0.0, 0.4064], ["N", 0.1667, 0.3333, 0.4064], ["N", 0.3333, 0.6667, 0.4064], ["N", 0.3333, 0.1667, 0.4064], ["N", 0.5, 0.5, 0.4064], ["N", 0.6667, 0.8333, 0.4064], ["N", 0.5, 0.0, 0.4064], ["N", 0.6667, 0.3333, 0.4064], ["N", 0.8333, 0.6667, 0.4064], ["N", 0.8333, 0.1667, 0.4064], ["Ga", 0.0, 0.5, 0.3659], ["Ga", 0.1667, 0.8333, 0.3659], ["Ga", 0.0, 0.0, 0.3659], ["Ga", 0.1667, 0.3333, 0.3659], ["Ga", 0.3333, 0.6667, 0.3659], ["Ga", 0.3333, 0.1667, 0.3659], ["Ga", 0.5, 0.5, 0.3659], ["Ga", 0.6667, 0.8333, 0.3659], ["Ga", 0.5, 0.0, 0.3659], ["Ga", 0.6667, 0.3333, 0.3659], ["Ga", 0.8333, 0.6667, 0.3659], ["Ga", 0.8333, 0.1667, 0.3659], ["N", 0.1667, 0.6667, 0.3526], ["N", 0.3333, 1.0, 0.3526], ["N", 0.1667, 0.1667, 0.3526], ["N", 0.3333, 0.5, 0.3526], ["N", 0.5, 0.8333, 0.3526], ["N", 0.5, 0.3333, 0.3526], ["N", 0.6667, 0.6667, 0.3526], ["N", 0.8333, 1.0, 0.3526], ["N", 0.6667, 0.1667, 0.3526], ["N", 0.8333, 0.5, 0.3526], ["N", 0.0, 0.8333, 0.3526], ["N", 1.0, 0.3333, 0.3526], ["H", 0.3333, 1.0, 0.3315], ["H", 0.1667, 0.1667, 0.3315], ["H", 0.3333, 0.5, 0.3315], ["H", 0.5, 0.8333, 0.3315], ["H", 0.6667, 0.6667, 0.3315], ["H", 0.6667, 0.1667, 0.3315], ["H", 0.8333, 0.5, 0.3315], ["H", 0.0, 0.8333, 0.3315], ["H", 1.0, 0.3333, 0.3315], ["Ga", 0.006, 0.5061, 0.0008], ["Ga", 0.1707, 0.8347, 0.9994], ["Ga", 0.0006, 0.9989, 0.0006], ["Ga", 0.1714, 0.3344, 0.0014], ["Ga", 0.3366, 0.6684, 0.9979], ["Ga", 0.3378, 0.1697, 0.0016], ["Ga", 0.5041, 0.5003, 0.0005], ["Ga", 0.6679, 0.8339, 0.9994], ["Ga", 0.5017, 0.0054, 0.001], ["Ga", 0.6743, 0.3381, 0.0008], ["Ga", 0.8345, 0.6663, 0.9978], ["Ga", 0.8345, 0.1661, 0.9999], ["N", 0.1725, 0.6699, 0.0133], ["N", 0.334, 0.0014, 0.0137], ["N", 0.1679, 0.1661, 0.0133], ["N", 0.3369, 0.5019, 0.0131], ["N", 0.5028, 0.8367, 0.0124], ["N", 0.5057, 0.3352, 0.0138], ["N", 0.67, 0.6693, 0.0127], ["N", 0.8341, 0.9992, 0.013], ["N", 0.6707, 0.1693, 0.0134], ["N", 0.8387, 0.5043, 0.0133], ["N", 0.0014, 0.8325, 0.0125], ["N", 0.003, 0.3353, 0.0126], ["Ga", 0.1681, 0.6675, 0.0536], ["Ga", 0.333, 0.9996, 0.054], ["Ga", 0.1666, 0.1663, 0.054], ["Ga", 0.3342, 0.5011, 0.0536], ["Ga", 0.5003, 0.8333, 0.0533], ["Ga", 0.5011, 0.3339, 0.0541], ["Ga", 0.6678, 0.6674, 0.0534], ["Ga", 0.8331, 0.9996, 0.0536], ["Ga", 0.6673, 0.1671, 0.0539], ["Ga", 0.8341, 0.5012, 0.0537], ["Ga", 0.0, 0.8326, 0.0532], ["Ga", 0.0002, 0.3336, 0.0536], ["N", 0.0, 0.5, 0.067], ["N", 0.1667, 0.8333, 0.067], ["N", 0.0, 0.0, 0.067], ["N", 0.1667, 0.3333, 0.067], ["N", 0.3333, 0.6667, 0.067], ["N", 0.3333, 0.1667, 0.067], ["N", 0.5, 0.5, 0.067], ["N", 0.6667, 0.8333, 0.067], ["N", 0.5, 0.0, 0.067], ["N", 0.6667, 0.3333, 0.067], ["N", 0.8333, 0.6667, 0.067], ["N", 0.8333, 0.1667, 0.067], ["Ga", 0.0, 0.5, 0.1076], ["Ga", 0.1667, 0.8333, 0.1076], ["Ga", 0.0, 0.0, 0.1076], ["Ga", 0.1667, 0.3333, 0.1076], ["Ga", 0.3333, 0.6667, 0.1076], ["Ga", 0.3333, 0.1667, 0.1076], ["Ga", 0.5, 0.5, 0.1076], ["Ga", 0.6667, 0.8333, 0.1076], ["Ga", 0.5, 0.0, 0.1076], ["Ga", 0.6667, 0.3333, 0.1076], ["Ga", 0.8333, 0.6667, 0.1076], ["Ga", 0.8333, 0.1667, 0.1076], ["N", 0.1667, 0.6667, 0.1208], ["N", 0.3333, 1.0, 0.1208], ["N", 0.1667, 0.1667, 0.1208], ["N", 0.3333, 0.5, 0.1208], ["N", 0.5, 0.8333, 0.1208], ["N", 0.5, 0.3333, 0.1208], ["N", 0.6667, 0.6667, 0.1208], ["N", 0.8333, 1.0, 0.1208], ["N", 0.6667, 0.1667, 0.1208], ["N", 0.8333, 0.5, 0.1208], ["N", 0.0, 0.8333, 0.1208], ["N", 1.0, 0.3333, 0.1208], ["Ga", 0.1667, 0.6667, 0.1613], ["Ga", 0.3333, 1.0, 0.1613], ["Ga", 0.1667, 0.1667, 0.1613], ["Ga", 0.3333, 0.5, 0.1613], ["Ga", 0.5, 0.8333, 0.1613], ["Ga", 0.5, 0.3333, 0.1613], ["Ga", 0.6667, 0.6667, 0.1613], ["Ga", 0.8333, 1.0, 0.1613], ["Ga", 0.6667, 0.1667, 0.1613], ["Ga", 0.8333, 0.5, 0.1613], ["Ga", 0.0, 0.8333, 0.1613], ["Ga", 1.0, 0.3333, 0.1613], ["N", 0.0, 0.5, 0.1746], ["N", 0.1667, 0.8333, 0.1746], ["N", 0.0, 0.0, 0.1746], ["N", 0.1667, 0.3333, 0.1746], ["N", 0.3333, 0.6667, 0.1746], ["N", 0.3333, 0.1667, 0.1746], ["N", 0.5, 0.5, 0.1746], ["N", 0.6667, 0.8333, 0.1746], ["N", 0.5, 0.0, 0.1746], ["N", 0.6667, 0.3333, 0.1746], ["N", 0.8333, 0.6667, 0.1746], ["N", 0.8333, 0.1667, 0.1746], ["Ga", 0.0, 0.5, 0.2151], ["Ga", 0.1667, 0.8333, 0.2151], ["Ga", 0.0, 0.0, 0.2151], ["Ga", 0.1667, 0.3333, 0.2151], ["Ga", 0.3333, 0.6667, 0.2151], ["Ga", 0.3333, 0.1667, 0.2151], ["Ga", 0.5, 0.5, 0.2151], ["Ga", 0.6667, 0.8333, 0.2151], ["Ga", 0.5, 0.0, 0.2151], ["Ga", 0.6667, 0.3333, 0.2151], ["Ga", 0.8333, 0.6667, 0.2151], ["Ga", 0.8333, 0.1667, 0.2151], ["N", 0.1667, 0.6667, 0.2284], ["N", 0.3333, 1.0, 0.2284], ["N", 0.1667, 0.1667, 0.2284], ["N", 0.3333, 0.5, 0.2284], ["N", 0.5, 0.8333, 0.2284], ["N", 0.5, 0.3333, 0.2284], ["N", 0.6667, 0.6667, 0.2284], ["N", 0.8333, 1.0, 0.2284], ["N", 0.6667, 0.1667, 0.2284], ["N", 0.8333, 0.5, 0.2284], ["N", 0.0, 0.8333, 0.2284], ["N", 1.0, 0.3333, 0.2284], ["H", 0.3333, 1.0, 0.2495], ["H", 0.1667, 0.1667, 0.2495], ["H", 0.3333, 0.5, 0.2495], ["H", 0.5, 0.8333, 0.2495], ["H", 0.6667, 0.6667, 0.2495], ["H", 0.6667, 0.1667, 0.2495], ["H", 0.8333, 0.5, 0.2495], ["H", 0.0, 0.8333, 0.2495], ["H", 1.0, 0.3333, 0.2495], ["N", 0.1291, 0.2816, 0.6202], ["Lu", 0.4956, 0.8896, 0.8144], ["N", 0.5067, 0.4927, 0.6221], ["In", 0.4209, 0.6081, 0.6395], ["O", 0.0155, 0.5127, 0.9614], ["O", 0.9831, 0.486, 0.6178], ["O", 0.5197, 0.7179, 0.6745], ["O", 0.0269, 0.1807, 0.9135], ["In", 0.1788, 0.1577, 0.9402], ["O", 0.2527, 0.8032, 0.6777], ["O", 0.0399, 0.8293, 0.7881], ["O", 0.4678, 0.7144, 0.8417], ["In", 0.7052, 0.1784, 0.8863], ["O", 0.5079, 0.4973, 0.9622], ["In", 0.1438, 0.7971, 0.7151], ["Lu", 0.7554, 0.5196, 0.8255], ["O", 0.2198, 0.1094, 0.6668], ["Lu", 0.1106, 0.6386, 0.6472], ["N", 0.978, 0.8987, 0.8476], ["O", 0.7443, 0.5495, 0.8698], ["O", 0.8834, 0.2036, 0.8617], ["N", 0.1977, 0.9989, 0.7303], ["O", 0.2702, 0.5862, 0.7198], ["O", 0.7105, 0.4761, 0.7795], ["Lu", 0.8353, 0.0075, 0.9328], ["In", 0.813, 0.6955, 0.6964], ["N", 0.6779, 0.6566, 0.7373], ["In", 0.7835, 0.4095, 0.7085], ["O", 0.1815, 0.481, 0.9122], ["Lu", 0.158, 0.3795, 0.7006], ["O", 0.6319, 0.9526, 0.721], ["In", 0.9339, 0.7771, 0.6288], ["O", 0.6905, 0.3432, 0.9621], ["O", 0.2828, 0.999, 0.8529], ["O", 0.8545, 0.3163, 0.8012], ["N", 0.1763, 0.0155, 0.9102], ["N", 0.8867, 0.6307, 0.6578], ["In", 0.865, 0.6847, 0.7621], ["In", 0.8043, 0.1369, 0.8238], ["N", 0.3542, 0.8039, 0.9036], ["In", 0.3298, 0.5696, 0.7599], ["O", 0.9858, 0.196, 0.6758], ["O", 0.9132, 0.916, 0.6927], ["In", 0.0276, 0.0297, 0.7298], ["Lu", 0.2205, 0.2802, 0.809], ["Lu", 0.4489, 0.1493, 0.8271], ["O", 0.4724, 0.1012, 0.6758], ["In", 0.3409, 0.9819, 0.8945], ["O", 0.9986, 0.1521, 0.8022], ["In", 0.6616, 0.6601, 0.9376], ["Lu", 0.6653, 0.838, 0.7546], ["N", 0.0094, 0.2092, 0.7315], ["In", 0.6718, 0.4798, 0.6452], ["O", 0.343, 0.1477, 0.6165], ["In", 0.5333, 0.6251, 0.813], ["O", 0.5034, 0.2356, 0.7386], ["O", 0.4847, 0.7398, 0.7828], ["In", 0.4831, 0.5271, 0.6958], ["In", 0.6828, 0.2774, 0.777], ["O", 0.1743, 0.8341, 0.961], ["O", 0.5402, 0.3618, 0.8378], ["In", 0.0144, 0.8367, 0.9384], ["O", 0.1724, 0.5237, 0.8576], ["In", 0.1104, 0.8229, 0.8303], ["Lu", 0.0829, 0.3216, 0.8786], ["In", 0.1863, 0.6841, 0.9347], ["O", 0.001, 0.0001, 0.9613], ["In", 0.5162, 0.1989, 0.9422], ["O", 0.2928, 0.6607, 0.62], ["O", 0.6675, 0.838, 0.9592], ["In", 0.8458, 0.5018, 0.9364], ["In", 0.9737, 0.2856, 0.7685], ["N", 0.8755, 0.3656, 0.9054], ["In", 0.3072, 0.2912, 0.6367], ["O", 0.7436, 0.6943, 0.8103], ["O", 0.5981, 0.0814, 0.8427], ["N", 0.8338, 0.6639, 0.9582], ["N", 0.3463, 0.6745, 0.9588], ["Lu", 0.5202, 0.4306, 0.7519], ["In", 0.1338, 0.5672, 0.8159], ["N", 0.9241, 0.9468, 0.6188], ["O", 0.2057, 0.2615, 0.8535], ["In", 0.8245, 0.1455, 0.7068], ["O", 0.3485, 0.187, 0.9631], ["O", 0.177, 0.3279, 0.9617], ["In", 0.6384, 0.1565, 0.6448], ["O", 0.2682, 0.8028, 0.8074], ["N", 0.9806, 0.6006, 0.8347], ["N", 0.1641, 0.4474, 0.7867], ["O", 0.4995, 0.024, 0.9624], ["O", 0.4191, 0.4467, 0.7887], ["In", 0.9844, 0.321, 0.6413], ["In", 0.0084, 0.0466, 0.6564], ["Lu", 0.2628, 0.9617, 0.7731], ["O", 0.3482, 0.8686, 0.7377], ["O", 0.671, 0.0094, 0.9108], ["N", 0.7725, 0.2584, 0.7391], ["O", 0.3164, 0.4309, 0.6684], ["In", 0.8876, 0.7532, 0.8803], ["O", 0.8239, 0.828, 0.9123], ["In", 0.1342, 0.0637, 0.8707], ["O", 0.7156, 0.9462, 0.802], ["Lu", 0.0012, 0.3361, 0.9405], ["Lu", 0.4154, 0.785, 0.7021], ["N", 0.4851, 0.5501, 0.9035], ["Lu", 0.3581, 0.1726, 0.7041], ["In", 0.536, 0.4046, 0.8827], ["O", 0.2746, 0.1238, 0.8001], ["O", 0.0798, 0.4773, 0.6735], ["O", 0.8046, 0.1604, 0.6212], ["N", 0.5301, 0.6308, 0.7344], ["In", 0.3708, 0.6454, 0.8811], ["O", 0.8801, 0.8996, 0.7602], ["N", 0.0053, 0.6803, 0.9077], ["In", 0.5416, 0.0641, 0.7405], ["O", 0.3355, 0.3439, 0.7211], ["O", 0.6599, 0.3239, 0.6202], ["In", 0.9823, 0.5342, 0.8765], ["O", 0.1504, 0.828, 0.62], ["Lu", 0.5073, 0.8731, 0.9391], ["In", 0.3157, 0.99, 0.6454], ["Lu", 0.9069, 0.9249, 0.8052], ["N", 0.9348, 0.6358, 0.7237], ["O", 0.8478, 0.1618, 0.9618], ["N", 0.5209, 0.205, 0.8976], ["N", 0.5062, 0.0724, 0.7863], ["O", 0.483, 0.9874, 0.6218], ["N", 0.6329, 0.463, 0.6892], ["In", 0.3466, 0.5023, 0.9404], ["O", 0.7806, 0.2646, 0.6774]]}, "structure_after_r2scan": {"lattice_angstrom": [[9.567, 5.524, 0.0], [-9.567, 5.524, 0.0], [0.0, 0.0, 48.293]], "sites_fractional": [["Ga", 0.994, 0.4949, 0.5808], ["Ga", 0.1637, 0.8314, 0.5804], ["Ga", 0.9972, 0.0022, 0.5832], ["Ga", 0.1651, 0.3329, 0.5817], ["Ga", 0.3237, 0.6652, 0.5821], ["Ga", 0.3325, 0.159, 0.5785], ["Ga", 0.4969, 0.4954, 0.5839], ["Ga", 0.6663, 0.8327, 0.5755], ["Ga", 0.4968, 0.9982, 0.5836], ["Ga", 0.6625, 0.3303, 0.5822], ["Ga", 0.8303, 0.6613, 0.579], ["Ga", 0.8264, 0.1649, 0.5829], ["N", 0.1594, 0.6636, 0.5672], ["N", 0.3325, 0.9916, 0.5669], ["N", 0.1643, 0.1634, 0.568], ["N", 0.3342, 0.5027, 0.5684], ["N", 0.4973, 0.8318, 0.5691], ["N", 0.4984, 0.3319, 0.5677], ["N", 0.6626, 0.6636, 0.5677], ["N", 0.831, 0.002, 0.5678], ["N", 0.6614, 0.1636, 0.5687], ["N", 0.8273, 0.4941, 0.567], ["N", 0.9996, 0.8369, 0.567], ["N", 0.9944, 0.3278, 0.5679], ["Ga", 0.1654, 0.6661, 0.5272], ["Ga", 0.3334, 0.9985, 0.527], ["Ga", 0.1659, 0.1664, 0.5277], ["Ga", 0.334, 0.5006, 0.5281], ["Ga", 0.4976, 0.8331, 0.5274], ["Ga", 0.5005, 0.334, 0.5276], ["Ga", 0.6654, 0.6644, 0.5268], ["Ga", 0.835, 0.0023, 0.5271], ["Ga", 0.666, 0.1665, 0.5281], ["Ga", 0.8325, 0.4984, 0.527], ["Ga", 0.0008, 0.8348, 0.5272], ["Ga", 0.9995, 0.3325, 0.5277], ["N", 0.0, 0.5, 0.514], ["N", 0.1667, 0.8333, 0.514], ["N", 0.0, 0.0, 0.514], ["N", 0.1667, 0.3333, 0.514], ["N", 0.3333, 0.6667, 0.514], ["N", 0.3333, 0.1667, 0.514], ["N", 0.5, 0.5, 0.514], ["N", 0.6667, 0.8333, 0.514], ["N", 0.5, 0.0, 0.514], ["N", 0.6667, 0.3333, 0.514], ["N", 0.8333, 0.6667, 0.514], ["N", 0.8333, 0.1667, 0.514], ["Ga", 0.0, 0.5, 0.4734], ["Ga", 0.1667, 0.8333, 0.4734], ["Ga", 0.0, 0.0, 0.4734], ["Ga", 0.1667, 0.3333, 0.4734], ["Ga", 0.3333, 0.6667, 0.4734], ["Ga", 0.3333, 0.1667, 0.4734], ["Ga", 0.5, 0.5, 0.4734], ["Ga", 0.6667, 0.8333, 0.4734], ["Ga", 0.5, 0.0, 0.4734], ["Ga", 0.6667, 0.3333, 0.4734], ["Ga", 0.8333, 0.6667, 0.4734], ["Ga", 0.8333, 0.1667, 0.4734], ["N", 0.1667, 0.6667, 0.4602], ["N", 0.3333, 1.0, 0.4602], ["N", 0.1667, 0.1667, 0.4602], ["N", 0.3333, 0.5, 0.4602], ["N", 0.5, 0.8333, 0.4602], ["N", 0.5, 0.3333, 0.4602], ["N", 0.6667, 0.6667, 0.4602], ["N", 0.8333, 1.0, 0.4602], ["N", 0.6667, 0.1667, 0.4602], ["N", 0.8333, 0.5, 0.4602], ["N", 0.0, 0.8333, 0.4602], ["N", 1.0, 0.3333, 0.4602], ["Ga", 0.1667, 0.6667, 0.4196], ["Ga", 0.3333, 1.0, 0.4196], ["Ga", 0.1667, 0.1667, 0.4196], ["Ga", 0.3333, 0.5, 0.4196], ["Ga", 0.5, 0.8333, 0.4196], ["Ga", 0.5, 0.3333, 0.4196], ["Ga", 0.6667, 0.6667, 0.4196], ["Ga", 0.8333, 1.0, 0.4196], ["Ga", 0.6667, 0.1667, 0.4196], ["Ga", 0.8333, 0.5, 0.4196], ["Ga", 0.0, 0.8333, 0.4196], ["Ga", 1.0, 0.3333, 0.4196], ["N", 0.0, 0.5, 0.4064], ["N", 0.1667, 0.8333, 0.4064], ["N", 0.0, 0.0, 0.4064], ["N", 0.1667, 0.3333, 0.4064], ["N", 0.3333, 0.6667, 0.4064], ["N", 0.3333, 0.1667, 0.4064], ["N", 0.5, 0.5, 0.4064], ["N", 0.6667, 0.8333, 0.4064], ["N", 0.5, 0.0, 0.4064], ["N", 0.6667, 0.3333, 0.4064], ["N", 0.8333, 0.6667, 0.4064], ["N", 0.8333, 0.1667, 0.4064], ["Ga", 0.0, 0.5, 0.3659], ["Ga", 0.1667, 0.8333, 0.3659], ["Ga", 0.0, 0.0, 0.3659], ["Ga", 0.1667, 0.3333, 0.3659], ["Ga", 0.3333, 0.6667, 0.3659], ["Ga", 0.3333, 0.1667, 0.3659], ["Ga", 0.5, 0.5, 0.3659], ["Ga", 0.6667, 0.8333, 0.3659], ["Ga", 0.5, 0.0, 0.3659], ["Ga", 0.6667, 0.3333, 0.3659], ["Ga", 0.8333, 0.6667, 0.3659], ["Ga", 0.8333, 0.1667, 0.3659], ["N", 0.1667, 0.6667, 0.3526], ["N", 0.3333, 1.0, 0.3526], ["N", 0.1667, 0.1667, 0.3526], ["N", 0.3333, 0.5, 0.3526], ["N", 0.5, 0.8333, 0.3526], ["N", 0.5, 0.3333, 0.3526], ["N", 0.6667, 0.6667, 0.3526], ["N", 0.8333, 1.0, 0.3526], ["N", 0.6667, 0.1667, 0.3526], ["N", 0.8333, 0.5, 0.3526], ["N", 0.0, 0.8333, 0.3526], ["N", 1.0, 0.3333, 0.3526], ["H", 0.3333, 1.0, 0.3315], ["H", 0.1667, 0.1667, 0.3315], ["H", 0.3333, 0.5, 0.3315], ["H", 0.5, 0.8333, 0.3315], ["H", 0.6667, 0.6667, 0.3315], ["H", 0.6667, 0.1667, 0.3315], ["H", 0.8333, 0.5, 0.3315], ["H", 0.0, 0.8333, 0.3315], ["H", 1.0, 0.3333, 0.3315], ["Ga", 0.0056, 0.5062, 0.0009], ["Ga", 0.17, 0.8344, 0.9994], ["Ga", 0.0006, 0.999, 0.0005], ["Ga", 0.1712, 0.3346, 0.0012], ["Ga", 0.3357, 0.6684, 0.9981], ["Ga", 0.3374, 0.1698, 0.0017], ["Ga", 0.5036, 0.5004, 0.0007], ["Ga", 0.6679, 0.8341, 0.9993], ["Ga", 0.5014, 0.0055, 0.0011], ["Ga", 0.6739, 0.3382, 0.0008], ["Ga", 0.834, 0.6665, 0.9979], ["Ga", 0.8349, 0.1663, 0.0], ["N", 0.1719, 0.67, 0.0135], ["N", 0.3338, 0.0014, 0.0138], ["N", 0.1677, 0.1665, 0.0135], ["N", 0.3365, 0.502, 0.0133], ["N", 0.503, 0.8371, 0.0125], ["N", 0.5056, 0.3355, 0.014], ["N", 0.6696, 0.6695, 0.0129], ["N", 0.8342, 0.9992, 0.0131], ["N", 0.6709, 0.1696, 0.0135], ["N", 0.8385, 0.5044, 0.0135], ["N", 0.0014, 0.8328, 0.0127], ["N", 0.0031, 0.3357, 0.0128], ["Ga", 0.1679, 0.6675, 0.0536], ["Ga", 0.3329, 0.9995, 0.054], ["Ga", 0.1665, 0.1664, 0.054], ["Ga", 0.334, 0.501, 0.0536], ["Ga", 0.5003, 0.8334, 0.0532], ["Ga", 0.501, 0.3339, 0.0541], ["Ga", 0.6677, 0.6675, 0.0534], ["Ga", 0.833, 0.9995, 0.0536], ["Ga", 0.6673, 0.1671, 0.0539], ["Ga", 0.8341, 0.5012, 0.0537], ["Ga", 0.9999, 0.8326, 0.0532], ["Ga", 0.0002, 0.3337, 0.0536], ["N", 0.0, 0.5, 0.067], ["N", 0.1667, 0.8333, 0.067], ["N", 0.0, 0.0, 0.067], ["N", 0.1667, 0.3333, 0.067], ["N", 0.3333, 0.6667, 0.067], ["N", 0.3333, 0.1667, 0.067], ["N", 0.5, 0.5, 0.067], ["N", 0.6667, 0.8333, 0.067], ["N", 0.5, 0.0, 0.067], ["N", 0.6667, 0.3333, 0.067], ["N", 0.8333, 0.6667, 0.067], ["N", 0.8333, 0.1667, 0.067], ["Ga", 0.0, 0.5, 0.1076], ["Ga", 0.1667, 0.8333, 0.1076], ["Ga", 0.0, 0.0, 0.1076], ["Ga", 0.1667, 0.3333, 0.1076], ["Ga", 0.3333, 0.6667, 0.1076], ["Ga", 0.3333, 0.1667, 0.1076], ["Ga", 0.5, 0.5, 0.1076], ["Ga", 0.6667, 0.8333, 0.1076], ["Ga", 0.5, 0.0, 0.1076], ["Ga", 0.6667, 0.3333, 0.1076], ["Ga", 0.8333, 0.6667, 0.1076], ["Ga", 0.8333, 0.1667, 0.1076], ["N", 0.1667, 0.6667, 0.1208], ["N", 0.3333, 1.0, 0.1208], ["N", 0.1667, 0.1667, 0.1208], ["N", 0.3333, 0.5, 0.1208], ["N", 0.5, 0.8333, 0.1208], ["N", 0.5, 0.3333, 0.1208], ["N", 0.6667, 0.6667, 0.1208], ["N", 0.8333, 1.0, 0.1208], ["N", 0.6667, 0.1667, 0.1208], ["N", 0.8333, 0.5, 0.1208], ["N", 0.0, 0.8333, 0.1208], ["N", 1.0, 0.3333, 0.1208], ["Ga", 0.1667, 0.6667, 0.1613], ["Ga", 0.3333, 1.0, 0.1613], ["Ga", 0.1667, 0.1667, 0.1613], ["Ga", 0.3333, 0.5, 0.1613], ["Ga", 0.5, 0.8333, 0.1613], ["Ga", 0.5, 0.3333, 0.1613], ["Ga", 0.6667, 0.6667, 0.1613], ["Ga", 0.8333, 1.0, 0.1613], ["Ga", 0.6667, 0.1667, 0.1613], ["Ga", 0.8333, 0.5, 0.1613], ["Ga", 0.0, 0.8333, 0.1613], ["Ga", 1.0, 0.3333, 0.1613], ["N", 0.0, 0.5, 0.1746], ["N", 0.1667, 0.8333, 0.1746], ["N", 0.0, 0.0, 0.1746], ["N", 0.1667, 0.3333, 0.1746], ["N", 0.3333, 0.6667, 0.1746], ["N", 0.3333, 0.1667, 0.1746], ["N", 0.5, 0.5, 0.1746], ["N", 0.6667, 0.8333, 0.1746], ["N", 0.5, 0.0, 0.1746], ["N", 0.6667, 0.3333, 0.1746], ["N", 0.8333, 0.6667, 0.1746], ["N", 0.8333, 0.1667, 0.1746], ["Ga", 0.0, 0.5, 0.2151], ["Ga", 0.1667, 0.8333, 0.2151], ["Ga", 0.0, 0.0, 0.2151], ["Ga", 0.1667, 0.3333, 0.2151], ["Ga", 0.3333, 0.6667, 0.2151], ["Ga", 0.3333, 0.1667, 0.2151], ["Ga", 0.5, 0.5, 0.2151], ["Ga", 0.6667, 0.8333, 0.2151], ["Ga", 0.5, 0.0, 0.2151], ["Ga", 0.6667, 0.3333, 0.2151], ["Ga", 0.8333, 0.6667, 0.2151], ["Ga", 0.8333, 0.1667, 0.2151], ["N", 0.1667, 0.6667, 0.2284], ["N", 0.3333, 1.0, 0.2284], ["N", 0.1667, 0.1667, 0.2284], ["N", 0.3333, 0.5, 0.2284], ["N", 0.5, 0.8333, 0.2284], ["N", 0.5, 0.3333, 0.2284], ["N", 0.6667, 0.6667, 0.2284], ["N", 0.8333, 1.0, 0.2284], ["N", 0.6667, 0.1667, 0.2284], ["N", 0.8333, 0.5, 0.2284], ["N", 0.0, 0.8333, 0.2284], ["N", 1.0, 0.3333, 0.2284], ["H", 0.3333, 1.0, 0.2495], ["H", 0.1667, 0.1667, 0.2495], ["H", 0.3333, 0.5, 0.2495], ["H", 0.5, 0.8333, 0.2495], ["H", 0.6667, 0.6667, 0.2495], ["H", 0.6667, 0.1667, 0.2495], ["H", 0.8333, 0.5, 0.2495], ["H", 0.0, 0.8333, 0.2495], ["H", 1.0, 0.3333, 0.2495], ["N", 0.1758, 0.3404, 0.6202], ["Lu", 0.4925, 0.8854, 0.8152], ["N", 0.497, 0.4848, 0.6238], ["In", 0.3423, 0.5408, 0.6393], ["O", 0.0126, 0.5108, 0.9618], ["O", 0.9781, 0.4799, 0.6183], ["O", 0.4701, 0.6796, 0.6719], ["O", 0.0282, 0.1809, 0.9135], ["In", 0.18, 0.159, 0.9401], ["O", 0.2466, 0.7988, 0.6794], ["O", 0.0365, 0.8333, 0.7903], ["O", 0.47, 0.7084, 0.842], ["In", 0.7022, 0.1777, 0.8863], ["O", 0.5058, 0.4988, 0.9627], ["In", 0.1382, 0.786, 0.7168], ["Lu", 0.7534, 0.4994, 0.8253], ["O", 0.2095, 0.0864, 0.6671], ["Lu", 0.1011, 0.6389, 0.6472], ["N", 0.9736, 0.9022, 0.849], ["O", 0.7421, 0.54, 0.8706], ["O", 0.8788, 0.1987, 0.8624], ["N", 0.2069, 0.9981, 0.7313], ["O", 0.2513, 0.5719, 0.7207], ["O", 0.6958, 0.4681, 0.7796], ["Lu", 0.837, 0.0077, 0.9325], ["In", 0.8179, 0.69, 0.6984], ["N", 0.6668, 0.6566, 0.7392], ["In", 0.7601, 0.3932, 0.7117], ["O", 0.18, 0.4818, 0.9125], ["Lu", 0.1616, 0.3672, 0.7007], ["O", 0.6209, 0.954, 0.7205], ["In", 0.9218, 0.7692, 0.6257], ["O", 0.6886, 0.3436, 0.9625], ["O", 0.2809, 0.0047, 0.8533], ["O", 0.7881, 0.3245, 0.8137], ["N", 0.1788, 0.016, 0.9109], ["N", 0.9009, 0.6513, 0.6611], ["In", 0.8522, 0.6832, 0.7655], ["In", 0.7965, 0.1466, 0.8241], ["N", 0.3528, 0.8044, 0.9036], ["In", 0.327, 0.575, 0.7602], ["O", 0.9802, 0.1902, 0.6752], ["O", 0.8973, 0.911, 0.6977], ["In", 0.0313, 0.0225, 0.7322], ["Lu", 0.2177, 0.2819, 0.8094], ["Lu", 0.4482, 0.1509, 0.8267], ["O", 0.4689, 0.1033, 0.6749], ["In", 0.3436, 0.984, 0.8938], ["O", 0.9895, 0.1632, 0.8031], ["In", 0.6607, 0.6591, 0.9377], ["Lu", 0.6616, 0.8402, 0.7539], ["N", 0.0145, 0.2002, 0.7313], ["In", 0.6804, 0.4974, 0.644], ["O", 0.3392, 0.1285, 0.6156], ["In", 0.5379, 0.6196, 0.8131], ["O", 0.5346, 0.2464, 0.7339], ["O", 0.4894, 0.7383, 0.7839], ["In", 0.4882, 0.5271, 0.6943], ["In", 0.6778, 0.2724, 0.776], ["O", 0.1711, 0.8315, 0.9614], ["O", 0.5279, 0.3621, 0.8386], ["In", 0.0138, 0.8368, 0.9379], ["O", 0.1708, 0.5248, 0.858], ["In", 0.1064, 0.8264, 0.8316], ["Lu", 0.0804, 0.322, 0.8781], ["In", 0.1848, 0.6838, 0.9341], ["O", 0.0026, 0.0004, 0.9615], ["In", 0.515, 0.1984, 0.9423], ["O", 0.2899, 0.6749, 0.6198], ["O", 0.6675, 0.8385, 0.9595], ["In", 0.8442, 0.5026, 0.9366], ["In", 0.9839, 0.2943, 0.7658], ["N", 0.8717, 0.365, 0.9059], ["In", 0.3055, 0.2649, 0.6364], ["O", 0.7497, 0.6918, 0.8098], ["O", 0.5841, 0.0697, 0.8445], ["N", 0.833, 0.6652, 0.9585], ["N", 0.3433, 0.6748, 0.9592], ["Lu", 0.5144, 0.4315, 0.7517], ["In", 0.1322, 0.5715, 0.8166], ["N", 0.9429, 0.9654, 0.6208], ["O", 0.2037, 0.2622, 0.8541], ["In", 0.8257, 0.1418, 0.7078], ["O", 0.3478, 0.1864, 0.9636], ["O", 0.1766, 0.3284, 0.9619], ["In", 0.6426, 0.1646, 0.6453], ["O", 0.265, 0.8007, 0.8094], ["N", 0.9815, 0.6067, 0.8362], ["N", 0.1606, 0.45, 0.7877], ["O", 0.4994, 0.0236, 0.9628], ["O", 0.4129, 0.444, 0.7891], ["In", 0.9924, 0.3149, 0.6396], ["In", 0.9952, 0.0226, 0.6612], ["Lu", 0.2515, 0.9523, 0.7747], ["O", 0.3339, 0.8426, 0.7408], ["O", 0.6723, 0.0125, 0.9116], ["N", 0.8006, 0.2685, 0.7434], ["O", 0.3171, 0.3764, 0.6728], ["In", 0.8778, 0.7472, 0.8795], ["O", 0.8229, 0.8263, 0.9124], ["In", 0.1317, 0.0651, 0.8718], ["O", 0.7135, 0.9523, 0.804], ["Lu", 0.9986, 0.3364, 0.9402], ["Lu", 0.4025, 0.7662, 0.7015], ["N", 0.4857, 0.5519, 0.9041], ["Lu", 0.3543, 0.1742, 0.7023], ["In", 0.5307, 0.4026, 0.8826], ["O", 0.2664, 0.1214, 0.8011], ["O", 0.1207, 0.4812, 0.6689], ["O", 0.8076, 0.1638, 0.6213], ["N", 0.5181, 0.6306, 0.7333], ["In", 0.3704, 0.6466, 0.8808], ["O", 0.8758, 0.8999, 0.762], ["N", 0.0041, 0.68, 0.9082], ["In", 0.5153, 0.0449, 0.7406], ["O", 0.334, 0.3358, 0.7247], ["O", 0.6611, 0.3299, 0.6209], ["In", 0.9764, 0.5322, 0.8769], ["O", 0.1455, 0.8237, 0.6197], ["Lu", 0.5068, 0.8734, 0.9391], ["In", 0.3164, 0.9745, 0.645], ["Lu", 0.9012, 0.9301, 0.8066], ["N", 0.9299, 0.6342, 0.7287], ["O", 0.85, 0.161, 0.9623], ["N", 0.5201, 0.2049, 0.8982], ["N", 0.4966, 0.068, 0.7857], ["O", 0.4931, 0.9922, 0.6221], ["N", 0.6401, 0.469, 0.6894], ["In", 0.3452, 0.5038, 0.9405], ["O", 0.7701, 0.2584, 0.6814]]}, "definitions": "The barrier for holes is the channel's valence edge less the insulator's, and that for electrons is the insulator's conduction edge less the channel's. By our own rule, the glass's valence edge passes over one filled level for every 20 anions, which in oxides usually puts it 0.2 to 0.7 eV under the highest, and with nitrogen can put it further. Its conduction edge passes over up to as many empty levels that are spread over fewer than ten atoms.", "run_times": ["r²SCAN and HSE06 on the channel's crystal (4 atoms): 11 s on 16 vCPUs (Intel Xeon).", "melt, quench and vibrations of the glass with PET-MAD, 6 runs (115 atoms): 1,849 to 3,394 s each on 4 vCPUs (AMD EPYC).", "r²SCAN relaxation of the glass in the DFT code, 6 runs (115 atoms): 380 to 664 s each on 16 vCPUs (AMD EPYC, Intel Xeon).", "levels of the glass in the DFT code, once with HSE06 and twice with dielectric-dependent PBE0, 6 runs (115 atoms): 629 to 1,023 s each on 16 vCPUs (AMD EPYC, Intel Xeon).", "melt and quench of the insulator on the channel with PET-MAD, 10 runs (298 atoms): 727 to 1,583 s each on 16 vCPUs (AMD EPYC, Intel Xeon).", "r²SCAN relaxation of the stack in the DFT code, 10 runs (388 atoms): 654 to 1,577 s each on 16 vCPUs (AMD EPYC, Intel Xeon)."]}